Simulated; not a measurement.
{"formula": "InGaBi", "space_group": "P2_1/m", "property": "plasma frequency and Fermi velocity", "method": {"name": "r²SCAN+rVV10", "program": "The DFT code and BoltzTraP2 26.3.1", "known_error": "In our tests on 28 metals, its plasma frequencies missed the measured ones by 13% in the median and were mostly too high, most of all in the magnets Fe and FeSn, at 1.7 and 2.6 times the measured."}, "notes": ["BoltzTraP2 interpolated the bands from 2700 irreducible k-points. The sums over the Fermi surface are at 300 K, without spin–orbit coupling. The plasma frequency is Drude's, unscreened. All electrons are taken to have one mean free path λ, which isn't calculated. Correlations that make electrons heavier are left out."], "values": {"plasma_frequency_eV": 7.21, "rms_fermi_velocity_1e5_m_per_s": 11.1, "resistivity_times_mean_free_path_1e-16_ohm_m2": 11.2, "lowest_plasma_frequency_eV": 6.53, "highest_plasma_frequency_eV": 7.76, "resistivity_times_mean_free_path_along_best_axis_1e-16_ohm_m2": 9.7, "resistivity_times_mean_free_path_along_worst_axis_1e-16_ohm_m2": 13.7}, "structure": {"cell": {"a": 6.023, "b": 3.277, "c": 8.013, "beta": 103.59}, "sites": [["In", "2e", 0.149, 0.25, 0.3937], ["Ga", "2e", 0.8547, 0.25, 0.0609], ["Bi", "2e", 0.4743, 0.25, 0.7639]], "relaxed_in": "r²SCAN+rVV10", "starting_structure": "a calculated one from the Alexandria database"}, "ground_state": {"method": "r²SCAN+rVV10", "program": "dft", "energy_above_hull_meV_per_atom": 97, "magnetic_order": "none"}, "notes_on_the_results": {"notes": ["The plasma frequency is 7.76 eV along b, 7.30 at 5° from [101] and 6.53 at 21° from [10−1], with a root mean square of 7.21. On their own k-mesh, these sums have 0.41 states per eV and atom at the Fermi level.", "The resistivity times λ is 9.70 × 10⁻¹⁶ Ω m² along b, 10.9 at 2° from [101] and 13.7 at 15° from [10−1], with a harmonic mean of 11.2.", "The remaining notes are on the crystal's structure and ground state.", "The crystal's relaxation began in space group P-1 with 6 atoms in the primitive cell, and ended within 0.03 Å of the higher symmetry of space group P2_1/m."]}, "run_times": {"this_property": ["r²SCAN+rVV10 single point with band energies, 8 runs (6 atoms, 300 k-points): from 8 s (bands at 320 k-points) to 25 s (bands at 1,350 k-points) on 16 vCPUs, summing to 1.9 min.", "BoltzTraP2, band interpolation and Boltzmann transport, 4 runs (6 atoms, 8 bands): from 13 s (144 irreducible k-points) to 40 s (2,700 irreducible k-points) on 4 vCPUs (Intel Xeon), summing to 84 s.", "Together these used 36 vCPU-minutes."]}}